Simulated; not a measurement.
{"series": "an interstitial at one place by the interface (at atom O214) in a stack of amorphous Al₂O₃ on amorphous InGa₃Zn₂O₈, by its element", "what_changes": "its element", "about": "These values are gathered from the members' own records, and the series may have further members that aren't given here. A pair of members is compared in the methods that have both. The methods disagree on it if two put it in opposite orders, each by more than any stated margin, and it's otherwise too close to tell if one is within that margin. Signs are counted likewise. A percentage is null where the mean size is within the margin. Agreement between methods doesn't show that they're right.", "quantities": [{"quantity": "the formation energy of charge +1, in eV, with atoms exchanged with their elements and the Fermi level at the valence edge of amorphous InGa₃Zn₂O₈"}, {"quantity": "the formation energy of charge +3, in eV, with atoms exchanged with their elements and the Fermi level at the valence edge of amorphous InGa₃Zn₂O₈"}, {"quantity": "the formation energy of charge +2, in eV, with atoms exchanged with their elements and the Fermi level at the valence edge of amorphous InGa₃Zn₂O₈"}, {"quantity": "the level +2/+1, in eV over the valence edge of amorphous InGa₃Zn₂O₈", "methods_and_checks": ["Plane-wave PAW DFT, with waves that fade out about a cutoff of 510 eV and end at 561, the one k-point (¼, ¼, ¼) and 0.01 eV of Gaussian smearing. The meta-GGA r²SCAN and the screened hybrid HSE06 each relaxed all the atoms, at a fixed lattice. Each cell is a periodic stack of 200 to 350 atoms or so, and a charge's images are corrected for in a model of layered dielectrics. Each charge has the lowest form that a search found near that site with the charge kept at the defect. Where a level lies outside the stack's gap, one of its charges is only metastable, and may lie several eV over a form that gives its carrier to the bands. A layer's band edges are calculated apart, in the same functional on a k-mesh, and lined up by the potential at its inner atoms. They are the bulk material's, and lack a thin layer's confinement, though a monolayer's are those of the lone sheet. A crystal's have r²SCAN's shift from spin–orbit coupling, which nothing else has, and a glass's lie in the tails of its bands. Against 10 measured levels of dangling bonds at Si and SiC under SiO₂, HSE06 was 0.58 eV off on average (28% of the gap). That failed our check, as it did no better between like cases than predicting no change. On Si its +1/0 levels were on average 0.31 eV too low (28%), and its 0/−1 levels 0.13 eV too high (12%). On SiC those of a C adatom over a second-layer C, which may not be the measured centre, were 2.01 eV too high (62%). Against 46 measured levels of main-group defects in bulk crystals, placed in the middle of such stacks' channels, HSE06 gave a value for 43, and was 0.13 eV off on average (7% of the gap). That missed our marks, but beat predicting no change between like cases. Against 24 measured levels of transition metals placed likewise, HSE06 was 0.18 eV off on average (13% of the gap). That passed our check. Against 9 measured levels in insulators, which are less surely assigned, HSE06 gave a value for 7, and was 0.54 eV off on average (8% of the insulator's calculated gap), mostly too low. That missed our marks, but beat predicting no change between like cases. Against 36 measured valence offsets at insulators, HSE06 was 0.73 eV off on average (36% of their size), mostly too low. That missed our marks, but beat predicting no change between like cases. HSE06's isotropic hyperfine couplings were a median of 22% from 9 measured ones. That missed our marks, but beat predicting no change between like cases."], "members": [{"member": "interstitial Ag, in charge +2, 1.8 Å into the amorphous InGa₃Zn₂O₈ from interface 2, amorphous InGa₃Zn₂O₈ over amorphous Al₂O₃; in charge +1, 1.5 Å into the amorphous InGa₃Zn₂O₈ from interface 2, amorphous InGa₃Zn₂O₈ over amorphous Al₂O₃ (started beside O214)", "note": "In HSE06 these atoms have left their sites in the clean stack, by up to 2.5 Å: in charge +3, +2 and +1, Zn48. The energies and levels of such a charge include that rearrangement. In HSE06's charge +3 and +2 the added atom has pushed one of the stack's own over 2 Å away. The place given is the added atom's, and the trap may lie several Å from it.", "HSE06": 0.69, "HISS": 1.2, "TASK": -0.39, "r²SCAN": -0.01}, {"member": "interstitial B, in charge +2, 1.5 Å into the amorphous InGa₃Zn₂O₈ from interface 2, amorphous InGa₃Zn₂O₈ over amorphous Al₂O₃; in charge +1, 1.4 Å into the amorphous InGa₃Zn₂O₈ from interface 2, amorphous InGa₃Zn₂O₈ over amorphous Al₂O₃ (started beside O214)", "note": "In HSE06 these two charges are never the lowest together. In HSE06 these atoms have left their sites in the clean stack, by up to 2.1 Å: in charge +3, Zn48, O93 and Al177; in charge +2, Zn45 and Zn48; in charge +1, Zn45, O93 and O128. The energies and levels of such a charge include that rearrangement. In charge +2 the atoms ended in different forms in HSE06 and r²SCAN, so part of their difference is one of structure. In HSE06's charge +3, +2 and +1 the stack has rebonded well beyond the defect, and an atom over 5 Å away has moved by over 1 Å. Its energy and levels include that rearrangement. In HSE06's charge +1 the added atom has pushed one of the stack's own over 2 Å away. The place given is the added atom's, and the trap may lie several Å from it. A cell of twice the area moves HSE06's energy of charge +3 by +0.25 eV, so the values aren't converged to better than that. In HSE06 the far atoms' potential fits the model of charge +3 poorly, so its correction is less sure.", "HSE06": 1.4, "HISS": 1.95, "TASK": 0.61, "r²SCAN": 0.45}, {"member": "interstitial C, in charge +2, 1.3 Å into the amorphous InGa₃Zn₂O₈ from interface 2, amorphous InGa₃Zn₂O₈ over amorphous Al₂O₃; in charge +1, 0.8 Å into the amorphous InGa₃Zn₂O₈ from interface 2, amorphous InGa₃Zn₂O₈ over amorphous Al₂O₃ (started beside O214)", "note": "In HSE06 these two charges are never the lowest together. In HSE06 these atoms have left their sites in the clean stack, by up to 2.0 Å: in charge +2, Zn45 and O128. The energies and levels of such a charge include that rearrangement.", "HSE06": 4.11, "HISS": 4.72, "TASK": 3.0, "r²SCAN": 3.07}, {"member": "interstitial Cu, in charge +2, 1.8 Å into the amorphous InGa₃Zn₂O₈ from interface 2, amorphous InGa₃Zn₂O₈ over amorphous Al₂O₃; in charge +1, 1.0 Å into the amorphous InGa₃Zn₂O₈ from interface 2, amorphous InGa₃Zn₂O₈ over amorphous Al₂O₃ (started beside O214)", "note": "In HSE06 these atoms have left their sites in the clean stack, by up to 2.5 Å: in charge +3, +2 and +1, Zn48. The energies and levels of such a charge include that rearrangement. In HSE06's charge +3 and +2 the added atom has pushed one of the stack's own over 2 Å away. The place given is the added atom's, and the trap may lie several Å from it. A cell of twice the area moves HSE06's energy of charge +3 by +0.24 eV, so the values aren't converged to better than that. In a cell of twice the area, charge +2 relaxed to other bonds, which is part of its change there.", "HSE06": 2.62, "HISS": 3.21, "TASK": 1.6, "r²SCAN": 1.72}, {"member": "interstitial N, in charge +2, 0.8 Å into the amorphous InGa₃Zn₂O₈ from interface 2, amorphous InGa₃Zn₂O₈ over amorphous Al₂O₃; in charge +1, 0.7 Å into the amorphous InGa₃Zn₂O₈ from interface 2, amorphous InGa₃Zn₂O₈ over amorphous Al₂O₃ (started beside O214)", "note": "In HSE06 these atoms have left their sites in the clean stack, by up to 1.9 Å: in charge +3, Zn45 and Zn48; in charge +2 and +1, Zn48. The energies and levels of such a charge include that rearrangement. In charge +3 the atoms ended in different forms in HSE06 and r²SCAN, so part of their difference is one of structure. In HSE06's charge +3 the stack has rebonded well beyond the defect, and an atom over 5 Å away has moved by over 1 Å. Its energy and levels include that rearrangement. A cell of twice the area moves HSE06's energy of charge +3 by +0.15 eV, so the values aren't converged to better than that.", "HSE06": 2.21, "HISS": 2.67, "TASK": 1.1, "r²SCAN": 1.33}, {"member": "interstitial O, in charge +2, 0.6 Å into the amorphous InGa₃Zn₂O₈ from interface 2, amorphous InGa₃Zn₂O₈ over amorphous Al₂O₃; in charge +1, 0.7 Å into the amorphous InGa₃Zn₂O₈ from interface 2, amorphous InGa₃Zn₂O₈ over amorphous Al₂O₃ (started beside O214)", "note": "In HSE06 these atoms have left their sites in the clean stack, by up to 1.8 Å: in charge +2, Zn48; in charge −1 and −2, O93. The energies and levels of such a charge include that rearrangement. In a cell of twice the area, charge +2 relaxed to other bonds, which is part of its change there.", "HSE06": 1.19, "HISS": 1.68, "TASK": 0.36, "r²SCAN": 0.3}], "agreement": {"margin": 0.05, "HISS against HSE06": {"on_each_member's_sign": {"agree": 6, "disagree": 0}, "on_each_pair's_order": {"agree": 15, "disagree": 0}, "mean_difference": 0.535, "mean_absolute_difference_as_percent_of_the_mean_size": 26.3, "mean_absolute_difference_in_changes_between_members_as_percent_of_their_mean_size": 4.9}, "TASK against HSE06": {"on_each_member's_sign": {"agree": 5, "disagree": 1}, "on_each_pair's_order": {"agree": 15, "disagree": 0}, "mean_difference": -0.99, "mean_absolute_difference_as_percent_of_the_mean_size": 48.6, "mean_absolute_difference_in_changes_between_members_as_percent_of_their_mean_size": 11.3}, "r²SCAN against HSE06": {"on_each_member's_sign": {"agree": 5, "disagree": 0, "too_close_to_tell": 1}, "on_each_pair's_order": {"agree": 15, "disagree": 0}, "mean_difference": -0.893, "mean_absolute_difference_as_percent_of_the_mean_size": 43.9, "mean_absolute_difference_in_changes_between_members_as_percent_of_their_mean_size": 8.6}}}, {"quantity": "the level +3/+2, in eV over the valence edge of amorphous InGa₃Zn₂O₈", "methods_and_checks": ["Plane-wave PAW DFT, with waves that fade out about a cutoff of 510 eV and end at 561, the one k-point (¼, ¼, ¼) and 0.01 eV of Gaussian smearing. The meta-GGA r²SCAN and the screened hybrid HSE06 each relaxed all the atoms, at a fixed lattice. Each cell is a periodic stack of 200 to 350 atoms or so, and a charge's images are corrected for in a model of layered dielectrics. Each charge has the lowest form that a search found near that site with the charge kept at the defect. Where a level lies outside the stack's gap, one of its charges is only metastable, and may lie several eV over a form that gives its carrier to the bands. A layer's band edges are calculated apart, in the same functional on a k-mesh, and lined up by the potential at its inner atoms. They are the bulk material's, and lack a thin layer's confinement, though a monolayer's are those of the lone sheet. A crystal's have r²SCAN's shift from spin–orbit coupling, which nothing else has, and a glass's lie in the tails of its bands. Against 10 measured levels of dangling bonds at Si and SiC under SiO₂, HSE06 was 0.58 eV off on average (28% of the gap). That failed our check, as it did no better between like cases than predicting no change. On Si its +1/0 levels were on average 0.31 eV too low (28%), and its 0/−1 levels 0.13 eV too high (12%). On SiC those of a C adatom over a second-layer C, which may not be the measured centre, were 2.01 eV too high (62%). Against 46 measured levels of main-group defects in bulk crystals, placed in the middle of such stacks' channels, HSE06 gave a value for 43, and was 0.13 eV off on average (7% of the gap). That missed our marks, but beat predicting no change between like cases. Against 24 measured levels of transition metals placed likewise, HSE06 was 0.18 eV off on average (13% of the gap). That passed our check. Against 9 measured levels in insulators, which are less surely assigned, HSE06 gave a value for 7, and was 0.54 eV off on average (8% of the insulator's calculated gap), mostly too low. That missed our marks, but beat predicting no change between like cases. Against 36 measured valence offsets at insulators, HSE06 was 0.73 eV off on average (36% of their size), mostly too low. That missed our marks, but beat predicting no change between like cases. HSE06's isotropic hyperfine couplings were a median of 22% from 9 measured ones. That missed our marks, but beat predicting no change between like cases."], "members": [{"member": "interstitial Ag, in charge +3, 1.7 Å into the amorphous InGa₃Zn₂O₈ from interface 2, amorphous InGa₃Zn₂O₈ over amorphous Al₂O₃; in charge +2, 1.8 Å into the amorphous InGa₃Zn₂O₈ from interface 2, amorphous InGa₃Zn₂O₈ over amorphous Al₂O₃ (started beside O214)", "note": "In HSE06 these atoms have left their sites in the clean stack, by up to 2.5 Å: in charge +3, +2 and +1, Zn48. The energies and levels of such a charge include that rearrangement. In HSE06's charge +3 and +2 the added atom has pushed one of the stack's own over 2 Å away. The place given is the added atom's, and the trap may lie several Å from it.", "HSE06": 0.66, "HISS": 0.97, "TASK": -0.12, "r²SCAN": -0.04}, {"member": "interstitial B, in charge +3, 1.1 Å into the amorphous Al₂O₃ from interface 2, amorphous InGa₃Zn₂O₈ over amorphous Al₂O₃; in charge +2, 1.5 Å into the amorphous InGa₃Zn₂O₈ from interface 2, amorphous InGa₃Zn₂O₈ over amorphous Al₂O₃ (started beside O214)", "note": "In HSE06 these two charges are never the lowest together. In HSE06 these atoms have left their sites in the clean stack, by up to 2.1 Å: in charge +3, Zn48, O93 and Al177; in charge +2, Zn45 and Zn48; in charge +1, Zn45, O93 and O128. The energies and levels of such a charge include that rearrangement. In charge +2 the atoms ended in different forms in HSE06 and r²SCAN, so part of their difference is one of structure. In HSE06's charge +3, +2 and +1 the stack has rebonded well beyond the defect, and an atom over 5 Å away has moved by over 1 Å. Its energy and levels include that rearrangement. In HSE06's charge +1 the added atom has pushed one of the stack's own over 2 Å away. The place given is the added atom's, and the trap may lie several Å from it. A cell of twice the area moves HSE06's energy of charge +3 by +0.25 eV, so the values aren't converged to better than that. In HSE06 the far atoms' potential fits the model of charge +3 poorly, so its correction is less sure.", "HSE06": 5.55, "HISS": 6.17, "TASK": 4.46, "r²SCAN": 4.35}, {"member": "interstitial Cu, in charge +3, 1.8 Å into the amorphous InGa₃Zn₂O₈ from interface 2, amorphous InGa₃Zn₂O₈ over amorphous Al₂O₃; in charge +2, 1.8 Å into the amorphous InGa₃Zn₂O₈ from interface 2, amorphous InGa₃Zn₂O₈ over amorphous Al₂O₃ (started beside O214)", "note": "In HSE06 these atoms have left their sites in the clean stack, by up to 2.5 Å: in charge +3, +2 and +1, Zn48. The energies and levels of such a charge include that rearrangement. In HSE06's charge +3 and +2 the added atom has pushed one of the stack's own over 2 Å away. The place given is the added atom's, and the trap may lie several Å from it. A cell of twice the area moves HSE06's energy of charge +3 by +0.24 eV, so the values aren't converged to better than that. In a cell of twice the area, charge +2 relaxed to other bonds, which is part of its change there.", "HSE06": 0.4, "HISS": 0.49, "TASK": 0.27, "r²SCAN": 0.16}, {"member": "interstitial N, in charge +3, 1.5 Å into the amorphous InGa₃Zn₂O₈ from interface 2, amorphous InGa₃Zn₂O₈ over amorphous Al₂O₃; in charge +2, 0.8 Å into the amorphous InGa₃Zn₂O₈ from interface 2, amorphous InGa₃Zn₂O₈ over amorphous Al₂O₃ (started beside O214)", "note": "In HSE06 these atoms have left their sites in the clean stack, by up to 1.9 Å: in charge +3, Zn45 and Zn48; in charge +2 and +1, Zn48. The energies and levels of such a charge include that rearrangement. In charge +3 the atoms ended in different forms in HSE06 and r²SCAN, so part of their difference is one of structure. In HSE06's charge +3 the stack has rebonded well beyond the defect, and an atom over 5 Å away has moved by over 1 Å. Its energy and levels include that rearrangement. A cell of twice the area moves HSE06's energy of charge +3 by +0.15 eV, so the values aren't converged to better than that.", "TASK": 0.6, "r²SCAN": 0.63}]}, {"quantity": "the formation energy of charge 0, in eV, with atoms exchanged with their elements"}, {"quantity": "the level +1/0, in eV over the valence edge of amorphous InGa₃Zn₂O₈", "methods_and_checks": ["Plane-wave PAW DFT, with waves that fade out about a cutoff of 510 eV and end at 561, the one k-point (¼, ¼, ¼) and 0.01 eV of Gaussian smearing. The meta-GGA r²SCAN and the screened hybrid HSE06 each relaxed all the atoms, at a fixed lattice. Each cell is a periodic stack of 200 to 350 atoms or so, and a charge's images are corrected for in a model of layered dielectrics. Each charge has the lowest form that a search found near that site with the charge kept at the defect. Where a level lies outside the stack's gap, one of its charges is only metastable, and may lie several eV over a form that gives its carrier to the bands. A layer's band edges are calculated apart, in the same functional on a k-mesh, and lined up by the potential at its inner atoms. They are the bulk material's, and lack a thin layer's confinement, though a monolayer's are those of the lone sheet. A crystal's have r²SCAN's shift from spin–orbit coupling, which nothing else has, and a glass's lie in the tails of its bands. Against 10 measured levels of dangling bonds at Si and SiC under SiO₂, HSE06 was 0.58 eV off on average (28% of the gap). That failed our check, as it did no better between like cases than predicting no change. On Si its +1/0 levels were on average 0.31 eV too low (28%), and its 0/−1 levels 0.13 eV too high (12%). On SiC those of a C adatom over a second-layer C, which may not be the measured centre, were 2.01 eV too high (62%). Against 46 measured levels of main-group defects in bulk crystals, placed in the middle of such stacks' channels, HSE06 gave a value for 43, and was 0.13 eV off on average (7% of the gap). That missed our marks, but beat predicting no change between like cases. Against 24 measured levels of transition metals placed likewise, HSE06 was 0.18 eV off on average (13% of the gap). That passed our check. Against 9 measured levels in insulators, which are less surely assigned, HSE06 gave a value for 7, and was 0.54 eV off on average (8% of the insulator's calculated gap), mostly too low. That missed our marks, but beat predicting no change between like cases. Against 36 measured valence offsets at insulators, HSE06 was 0.73 eV off on average (36% of their size), mostly too low. That missed our marks, but beat predicting no change between like cases. HSE06's isotropic hyperfine couplings were a median of 22% from 9 measured ones. That missed our marks, but beat predicting no change between like cases."], "members": [{"member": "interstitial C, in charge +1, 0.8 Å into the amorphous InGa₃Zn₂O₈ from interface 2, amorphous InGa₃Zn₂O₈ over amorphous Al₂O₃; in charge 0, 0.8 Å into the amorphous InGa₃Zn₂O₈ from interface 2, amorphous InGa₃Zn₂O₈ over amorphous Al₂O₃ (started beside O214)", "note": "In HSE06 these two charges are never the lowest together. In HSE06 these atoms have left their sites in the clean stack, by up to 2.0 Å: in charge +2, Zn45 and O128. The energies and levels of such a charge include that rearrangement.", "HSE06": 2.94, "HISS": 3.56, "TASK": 2.26, "r²SCAN": 2.06}, {"member": "interstitial Cl, in charge +1, 1.1 Å into the amorphous InGa₃Zn₂O₈ from interface 2, amorphous InGa₃Zn₂O₈ over amorphous Al₂O₃; in charge 0, 1.3 Å into the amorphous InGa₃Zn₂O₈ from interface 2, amorphous InGa₃Zn₂O₈ over amorphous Al₂O₃ (started beside O214)", "note": "In HSE06 these two charges are never the lowest together. In HSE06 these atoms have left their sites in the clean stack, by up to 2.7 Å: in charge +1 and 0, Zn48 and O93; in charge −1, O93 and O198. The energies and levels of such a charge include that rearrangement. In HSE06's charge −1 the stack has rebonded well beyond the defect, and an atom over 5 Å away has moved by over 1 Å. Its energy and levels include that rearrangement. In HSE06's charge +1 the stack's own anions have bonded to each other (O93–O252), which takes two holes. A level that makes such a bond may be the stack's own, and the search reaches it beside only some defects. In HSE06's charge +1, 0 and −1 the added atom has pushed one of the stack's own over 2 Å away. The place given is the added atom's, and the trap may lie several Å from it. In HSE06's charge +1 the atoms that have moved or rebonded reach nearly or right across the cell, so that form may need its own periodic images. ", "HSE06": 2.17, "TASK": 0.96, "r²SCAN": 1.03}, {"member": "interstitial N, in charge +1, 0.7 Å into the amorphous InGa₃Zn₂O₈ from interface 2, amorphous InGa₃Zn₂O₈ over amorphous Al₂O₃; in charge 0, 0.7 Å into the amorphous InGa₃Zn₂O₈ from interface 2, amorphous InGa₃Zn₂O₈ over amorphous Al₂O₃ (started beside O214)", "note": "In HSE06 these atoms have left their sites in the clean stack, by up to 1.9 Å: in charge +3, Zn45 and Zn48; in charge +2 and +1, Zn48. The energies and levels of such a charge include that rearrangement. In charge +3 the atoms ended in different forms in HSE06 and r²SCAN, so part of their difference is one of structure. In HSE06's charge +3 the stack has rebonded well beyond the defect, and an atom over 5 Å away has moved by over 1 Å. Its energy and levels include that rearrangement. A cell of twice the area moves HSE06's energy of charge +3 by +0.15 eV, so the values aren't converged to better than that.", "HSE06": 2.35, "HISS": 2.94, "TASK": 1.71, "r²SCAN": 1.47}, {"member": "interstitial O, in charge +1, 0.7 Å into the amorphous InGa₃Zn₂O₈ from interface 2, amorphous InGa₃Zn₂O₈ over amorphous Al₂O₃; in charge 0, 1.6 Å into the amorphous InGa₃Zn₂O₈ from interface 2, amorphous InGa₃Zn₂O₈ over amorphous Al₂O₃ (started beside O214)", "note": "In HSE06 these atoms have left their sites in the clean stack, by up to 1.8 Å: in charge +2, Zn48; in charge −1 and −2, O93. The energies and levels of such a charge include that rearrangement. In a cell of twice the area, charge +2 relaxed to other bonds, which is part of its change there.", "HSE06": 1.56, "HISS": 2.09, "TASK": 0.54, "r²SCAN": 0.63}], "agreement": {"margin": 0.05, "TASK against HSE06": {"on_each_member's_sign": {"agree": 4, "disagree": 0}, "on_each_pair's_order": {"agree": 6, "disagree": 0}, "mean_difference": -0.888, "mean_absolute_difference_as_percent_of_the_mean_size": 39.4, "mean_absolute_difference_in_changes_between_members_as_percent_of_their_mean_size": 47.5}, "r²SCAN against HSE06": {"on_each_member's_sign": {"agree": 4, "disagree": 0}, "on_each_pair's_order": {"agree": 6, "disagree": 0}, "mean_difference": -0.958, "mean_absolute_difference_as_percent_of_the_mean_size": 42.5, "mean_absolute_difference_in_changes_between_members_as_percent_of_their_mean_size": 19.2}, "HISS against HSE06": {"on_each_member's_sign": {"agree": 3, "disagree": 0}, "on_each_pair's_order": {"agree": 3, "disagree": 0}, "mean_difference": 0.58, "mean_absolute_difference_as_percent_of_the_mean_size": 25.4, "mean_absolute_difference_in_changes_between_members_as_percent_of_their_mean_size": 6.5}}}, {"quantity": "the formation energy of charge −1, in eV, with atoms exchanged with their elements and the Fermi level at the valence edge of amorphous InGa₃Zn₂O₈"}, {"quantity": "the level +1/−1, in eV over the valence edge of amorphous InGa₃Zn₂O₈", "methods_and_checks": ["Plane-wave PAW DFT, with waves that fade out about a cutoff of 510 eV and end at 561, the one k-point (¼, ¼, ¼) and 0.01 eV of Gaussian smearing. The meta-GGA r²SCAN and the screened hybrid HSE06 each relaxed all the atoms, at a fixed lattice. Each cell is a periodic stack of 200 to 350 atoms or so, and a charge's images are corrected for in a model of layered dielectrics. Each charge has the lowest form that a search found near that site with the charge kept at the defect. Where a level lies outside the stack's gap, one of its charges is only metastable, and may lie several eV over a form that gives its carrier to the bands. A layer's band edges are calculated apart, in the same functional on a k-mesh, and lined up by the potential at its inner atoms. They are the bulk material's, and lack a thin layer's confinement, though a monolayer's are those of the lone sheet. A crystal's have r²SCAN's shift from spin–orbit coupling, which nothing else has, and a glass's lie in the tails of its bands. Against 10 measured levels of dangling bonds at Si and SiC under SiO₂, HSE06 was 0.58 eV off on average (28% of the gap). That failed our check, as it did no better between like cases than predicting no change. On Si its +1/0 levels were on average 0.31 eV too low (28%), and its 0/−1 levels 0.13 eV too high (12%). On SiC those of a C adatom over a second-layer C, which may not be the measured centre, were 2.01 eV too high (62%). Against 46 measured levels of main-group defects in bulk crystals, placed in the middle of such stacks' channels, HSE06 gave a value for 43, and was 0.13 eV off on average (7% of the gap). That missed our marks, but beat predicting no change between like cases. Against 24 measured levels of transition metals placed likewise, HSE06 was 0.18 eV off on average (13% of the gap). That passed our check. Against 9 measured levels in insulators, which are less surely assigned, HSE06 gave a value for 7, and was 0.54 eV off on average (8% of the insulator's calculated gap), mostly too low. That missed our marks, but beat predicting no change between like cases. Against 36 measured valence offsets at insulators, HSE06 was 0.73 eV off on average (36% of their size), mostly too low. That missed our marks, but beat predicting no change between like cases. HSE06's isotropic hyperfine couplings were a median of 22% from 9 measured ones. That missed our marks, but beat predicting no change between like cases."], "members": [{"member": "interstitial Cl, in charge +1, 1.1 Å into the amorphous InGa₃Zn₂O₈ from interface 2, amorphous InGa₃Zn₂O₈ over amorphous Al₂O₃; in charge −1, 1.1 Å into the amorphous InGa₃Zn₂O₈ from interface 2, amorphous InGa₃Zn₂O₈ over amorphous Al₂O₃ (started beside O214)", "note": "In HSE06 these atoms have left their sites in the clean stack, by up to 2.7 Å: in charge +1 and 0, Zn48 and O93; in charge −1, O93 and O198. The energies and levels of such a charge include that rearrangement. In HSE06's charge −1 the stack has rebonded well beyond the defect, and an atom over 5 Å away has moved by over 1 Å. Its energy and levels include that rearrangement. In HSE06's charge +1 the stack's own anions have bonded to each other (O93–O252), which takes two holes. A level that makes such a bond may be the stack's own, and the search reaches it beside only some defects. In HSE06's charge +1, 0 and −1 the added atom has pushed one of the stack's own over 2 Å away. The place given is the added atom's, and the trap may lie several Å from it. In HSE06's charge +1 the atoms that have moved or rebonded reach nearly or right across the cell, so that form may need its own periodic images. ", "HSE06": 1.67, "HISS": 2.19, "TASK": 0.47, "r²SCAN": 0.69}, {"member": "interstitial H, in charge +1, 0.1 Å into the amorphous InGa₃Zn₂O₈ from interface 2, amorphous InGa₃Zn₂O₈ over amorphous Al₂O₃; in charge −1, 0.1 Å into the amorphous InGa₃Zn₂O₈ from interface 2, amorphous InGa₃Zn₂O₈ over amorphous Al₂O₃ (started beside O214)", "note": "In HSE06 these atoms have left their sites in the clean stack, by up to 1.5 Å: in charge +1, Zn48. The energies and levels of such a charge include that rearrangement.", "HSE06": 3.78, "HISS": 4.42, "TASK": 2.95, "r²SCAN": 2.83}], "agreement": {"margin": 0.05, "HISS against HSE06": {"on_each_member's_sign": {"agree": 2, "disagree": 0}, "on_each_pair's_order": {"agree": 1, "disagree": 0}, "mean_difference": 0.58, "mean_absolute_difference_as_percent_of_the_mean_size": 21.3, "mean_absolute_difference_in_changes_between_members_as_percent_of_their_mean_size": 5.7}, "TASK against HSE06": {"on_each_member's_sign": {"agree": 2, "disagree": 0}, "on_each_pair's_order": {"agree": 1, "disagree": 0}, "mean_difference": -1.01, "mean_absolute_difference_as_percent_of_the_mean_size": 37.2, "mean_absolute_difference_in_changes_between_members_as_percent_of_their_mean_size": 17.5}, "r²SCAN against HSE06": {"on_each_member's_sign": {"agree": 2, "disagree": 0}, "on_each_pair's_order": {"agree": 1, "disagree": 0}, "mean_difference": -0.965, "mean_absolute_difference_as_percent_of_the_mean_size": 35.4, "mean_absolute_difference_in_changes_between_members_as_percent_of_their_mean_size": 1.4}}}, {"quantity": "the level 0/−1, in eV over the valence edge of amorphous InGa₃Zn₂O₈", "methods_and_checks": ["Plane-wave PAW DFT, with waves that fade out about a cutoff of 510 eV and end at 561, the one k-point (¼, ¼, ¼) and 0.01 eV of Gaussian smearing. The meta-GGA r²SCAN and the screened hybrid HSE06 each relaxed all the atoms, at a fixed lattice. Each cell is a periodic stack of 200 to 350 atoms or so, and a charge's images are corrected for in a model of layered dielectrics. Each charge has the lowest form that a search found near that site with the charge kept at the defect. Where a level lies outside the stack's gap, one of its charges is only metastable, and may lie several eV over a form that gives its carrier to the bands. A layer's band edges are calculated apart, in the same functional on a k-mesh, and lined up by the potential at its inner atoms. They are the bulk material's, and lack a thin layer's confinement, though a monolayer's are those of the lone sheet. A crystal's have r²SCAN's shift from spin–orbit coupling, which nothing else has, and a glass's lie in the tails of its bands. Against 10 measured levels of dangling bonds at Si and SiC under SiO₂, HSE06 was 0.58 eV off on average (28% of the gap). That failed our check, as it did no better between like cases than predicting no change. On Si its +1/0 levels were on average 0.31 eV too low (28%), and its 0/−1 levels 0.13 eV too high (12%). On SiC those of a C adatom over a second-layer C, which may not be the measured centre, were 2.01 eV too high (62%). Against 46 measured levels of main-group defects in bulk crystals, placed in the middle of such stacks' channels, HSE06 gave a value for 43, and was 0.13 eV off on average (7% of the gap). That missed our marks, but beat predicting no change between like cases. Against 24 measured levels of transition metals placed likewise, HSE06 was 0.18 eV off on average (13% of the gap). That passed our check. Against 9 measured levels in insulators, which are less surely assigned, HSE06 gave a value for 7, and was 0.54 eV off on average (8% of the insulator's calculated gap), mostly too low. That missed our marks, but beat predicting no change between like cases. Against 36 measured valence offsets at insulators, HSE06 was 0.73 eV off on average (36% of their size), mostly too low. That missed our marks, but beat predicting no change between like cases. HSE06's isotropic hyperfine couplings were a median of 22% from 9 measured ones. That missed our marks, but beat predicting no change between like cases."], "members": [{"member": "interstitial Cl, in charge 0, 1.3 Å into the amorphous InGa₃Zn₂O₈ from interface 2, amorphous InGa₃Zn₂O₈ over amorphous Al₂O₃; in charge −1, 1.1 Å into the amorphous InGa₃Zn₂O₈ from interface 2, amorphous InGa₃Zn₂O₈ over amorphous Al₂O₃ (started beside O214)", "note": "In HSE06 these two charges are never the lowest together. In HSE06 these atoms have left their sites in the clean stack, by up to 2.7 Å: in charge +1 and 0, Zn48 and O93; in charge −1, O93 and O198. The energies and levels of such a charge include that rearrangement. In HSE06's charge −1 the stack has rebonded well beyond the defect, and an atom over 5 Å away has moved by over 1 Å. Its energy and levels include that rearrangement. In HSE06's charge +1 the stack's own anions have bonded to each other (O93–O252), which takes two holes. A level that makes such a bond may be the stack's own, and the search reaches it beside only some defects. In HSE06's charge +1, 0 and −1 the added atom has pushed one of the stack's own over 2 Å away. The place given is the added atom's, and the trap may lie several Å from it. In HSE06's charge +1 the atoms that have moved or rebonded reach nearly or right across the cell, so that form may need its own periodic images. ", "HSE06": 1.17, "TASK": -0.01, "r²SCAN": 0.34}, {"member": "interstitial N, in charge 0, 0.7 Å into the amorphous InGa₃Zn₂O₈ from interface 2, amorphous InGa₃Zn₂O₈ over amorphous Al₂O₃; in charge −1, 1.6 Å into the amorphous InGa₃Zn₂O₈ from interface 2, amorphous InGa₃Zn₂O₈ over amorphous Al₂O₃ (started beside O214)", "note": "In HSE06 these atoms have left their sites in the clean stack, by up to 1.9 Å: in charge +3, Zn45 and Zn48; in charge +2 and +1, Zn48. The energies and levels of such a charge include that rearrangement. In charge +3 the atoms ended in different forms in HSE06 and r²SCAN, so part of their difference is one of structure. In HSE06's charge +3 the stack has rebonded well beyond the defect, and an atom over 5 Å away has moved by over 1 Å. Its energy and levels include that rearrangement. A cell of twice the area moves HSE06's energy of charge +3 by +0.15 eV, so the values aren't converged to better than that.", "HSE06": 3.19, "HISS": 3.84, "TASK": 2.3, "r²SCAN": 2.27}, {"member": "interstitial O, in charge 0, 1.6 Å into the amorphous InGa₃Zn₂O₈ from interface 2, amorphous InGa₃Zn₂O₈ over amorphous Al₂O₃; in charge −1, 1.6 Å into the amorphous InGa₃Zn₂O₈ from interface 2, amorphous InGa₃Zn₂O₈ over amorphous Al₂O₃ (started beside O214)", "note": "In HSE06 these two charges are never the lowest together. In HSE06 these atoms have left their sites in the clean stack, by up to 1.8 Å: in charge +2, Zn48; in charge −1 and −2, O93. The energies and levels of such a charge include that rearrangement. In a cell of twice the area, charge +2 relaxed to other bonds, which is part of its change there.", "HSE06": 2.31, "HISS": 2.94, "TASK": 1.09, "r²SCAN": 1.17}], "agreement": {"margin": 0.05, "TASK against HSE06": {"on_each_member's_sign": {"agree": 2, "disagree": 0, "too_close_to_tell": 1}, "on_each_pair's_order": {"agree": 3, "disagree": 0}, "mean_difference": -1.1, "mean_absolute_difference_as_percent_of_the_mean_size": 49.3, "mean_absolute_difference_in_changes_between_members_as_percent_of_their_mean_size": 16.3}, "r²SCAN against HSE06": {"on_each_member's_sign": {"agree": 3, "disagree": 0}, "on_each_pair's_order": {"agree": 3, "disagree": 0}, "mean_difference": -0.963, "mean_absolute_difference_as_percent_of_the_mean_size": 43.3, "mean_absolute_difference_in_changes_between_members_as_percent_of_their_mean_size": 15.3}, "HISS against HSE06": {"on_each_member's_sign": {"agree": 2, "disagree": 0}, "on_each_pair's_order": {"agree": 1, "disagree": 0}, "mean_difference": 0.64, "mean_absolute_difference_as_percent_of_the_mean_size": 23.3, "mean_absolute_difference_in_changes_between_members_as_percent_of_their_mean_size": 2.3}}}]}